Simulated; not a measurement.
{"formula": "Zn2Ti3O8", "space_group": "P4_332", "property": "point defect", "of": {"defect": "interstitial Ti"}, "method": {"name": "DD-RSH-CAM supercell at one k-point, with the atoms held where r²SCAN left them after a search in PBEsol, and corrected for its size", "program": "VASP 6.6.1, with our DFT code for the band gap and the permittivities, and pydefect 0.10.1 for the correction", "known_error": "This sort of defect wasn't checked systematically, but donors' levels deeper than 0.1 eV were 0.4 eV from measured ones on average, and anion vacancies' 0.2 eV."}, "notes": ["VASP then ran DD-RSH-CAM on six of the defect's structures and on the perfect cell, with the atoms held. Those are the states that were stable in r²SCAN or might become so, with any other spin that lay lowest in PBEsol but that neither of the two could hold, and the hybrid hasn't tested any other charge. The valence-band top is the perfect cell's highest level, moved by r²SCAN's step from its k-point to the true top, and the gap of 5.8 eV is DD-RSH-CAM's by our DFT code. DD-RSH-CAM's share of exact exchange falls from 100% at short range to 20% at long range, which is the inverse of the crystal's electronic permittivity, and is half way between at 0.3 Å. Where a band edge is made of d levels whose shell isn't full, DD-RSH-CAM's gap can be far too wide: by 1 to 3 eV in the monoxides from MnO to NiO (Liu et al., 2020, J. Phys.: Condens. Matter 32, 015502). In our tests it is 0.7 eV too wide in TiO₂, whose shell is empty, and in LiCoO₂, whose cobalt has no moment, it is 6.5 eV where HSE06 gives 4.2.", "Only its likeliest places were calculated, so a lower one may have been missed.", "The remaining notes are on the crystal's structure and ground state.", "In a wide-gap oxide of Ti, V, Nb, Ta, Mo or W, the gap in r²SCAN is typically 0 to 15% below the measured edge of absorption, by our tests."], "caution": "Some of these results are doubtful; see the notes after them.", "structure": {"cell": {"a": 8.375}, "sites": [["Zn", "8c", 0.2565, 0.2565, 0.2565], ["Ti", "12d", 0.125, 0.3628, 0.8872], ["O", "8c", 0.3916, 0.3916, 0.3916], ["O", "24e", 0.1071, 0.1397, 0.3911]], "relaxed_in": "r²SCAN", "starting_structure": "a calculated one from the Open Quantum Materials Database"}, "values": {"stable_charges": null, "transition_levels": null}, "ground_state": {"method": "r²SCAN", "program": "our DFT code", "energy_above_hull_meV_per_atom": 0, "magnetic_order": "none"}, "notes_on_the_results": {"notes": ["Charges from +4 to −2 were calculated, in a supercell of 104 atoms whose images lie 11.8 Å apart. There, at one mean-value k-point, away from Γ, VASP relaxed 17 defect structures with PBEsol, and then, with r²SCAN, the best at each charge that the defect held. A relaxation stops, often at its first step in the second functional, once it is predicted to gain under 4 meV more in the first or 8 meV in the second, and that gain is counted. One that runs out of steps may have up to 50 meV left. The size correction (after Kumagai and Oba) uses a static permittivity of 23.", "Its levels in DD-RSH-CAM aren't settled, since not every run finished soundly.", "Counting from the valence-band top, the study from r²SCAN's energies, in HSE06's gap of 4.4 eV, has (+4/+3) at 3.05 eV; (+3/+2) at 3.34 eV; (+2/+1) at 4.20 eV; (+1/0) not settled. That puts (+4/+3) 1.37 eV, (+3/+2) 1.08 eV and (+2/+1) 0.21 eV below HSE06's conduction-band bottom.", "These further numbers aren't settled. By DD-RSH-CAM's own states, at +4, +3, +2, +1 and 0, (+4/+3) lies 2.55 eV below the conduction-band bottom, and (+3/+1) lies 1.34 eV below the conduction-band bottom.", "The remaining notes are on the crystal's structure and ground state.", "Learned potentials relaxed some other structures of this formula and put them higher, and DFT didn't calculate them, so one may still be lower."]}, "run_times": {"this_property": ["Our DFT code, r²SCAN DFPT permittivity and Born charges with their ground state (52 atoms, 3×3×3 k-mesh, further k-points of its own for the field's response): 40 s on 16 vCPUs (AMD EPYC).", "Our DFT code, RPA@r²SCAN dielectric matrix at one q-point with its ground state (52 atoms, 1 k-point, 2,451 empty bands, 100 eV screening cutoff): 3.8 min on 16 vCPUs (Intel Xeon).", "Our DFT code, DD-RSH-CAM single point (52 atoms, 3×3×3 k-mesh): 4.3 min on 16 vCPUs (AMD EPYC).", "Our DFT code, DD-RSH-CAM's screened stand-in single point with band energies (52 atoms, 3×3×3 k-mesh, bands at 1 k-point): 5.2 min on 32 vCPUs (Intel Xeon).", "Our DFT code, r²SCAN single point (52 atoms, 3×3×3 k-mesh): 46 s on 4 vCPUs (Intel Xeon Platinum 8259CL).", "Our DFT code, HSE06 single point with band energies (52 atoms, 3×3×3 k-mesh, bands at 1 k-point): 3.3 min on 32 vCPUs (AMD EPYC).", "Our DFT code, r²SCAN single point with band energies (52 atoms, 32 k-points, bands at 4 k-points): 13 s on 16 vCPUs (AMD EPYC).", "Our DFT code, r²SCAN DFPT Γ-point phonons, permittivity and Born charges with their ground state (52 atoms, 3×3×3 k-mesh, further k-points of its own for the field's response): 6.8 min on 4 vCPUs (AMD EPYC 9R45).", "pydefect, finite-size charge corrections, 22 runs: 2 to 3 s each on 4 vCPUs (AMD EPYC), summing to 57 s.", "Its runs, timed or not, include those on the perfect crystal, and the semilocal search for the defect's structures."]}}